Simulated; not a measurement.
{"formula": "Mg2SiO4", "space_group": "Cmc2_1", "property": "point defect", "of": {"defect": "Mg on Si's site"}, "method": {"name": "r²SCAN supercell at one k-point, searched from several starting structures in PBEsol, corrected for its size, and set against HSE06's band edges", "program": "VASP 6.6.1, with our DFT code for the band edges and the permittivity, and pydefect 0.10.1 for the correction", "known_error": "This sort of defect wasn't checked systematically, but donors' levels deeper than 0.1 eV were 0.4 eV from measured ones on average, and anion vacancies' 0.6 eV, and localised holes were up to 0.8 eV too deep; formation energies were 0.5 eV off for Schottky and Frenkel pairs, nearly all in halides, and a like calculation of neutral oxygen vacancies was 0.8 eV off."}, "notes": ["Charges from 0 to −2 were calculated, in a supercell of 112 atoms whose images lie 10.9 Å apart. There, at one mean-value k-point, away from Γ, VASP relaxed ten defect structures with PBEsol, and then, with r²SCAN, the best at each charge that the defect held. A relaxation stops, often at its first step in the second functional, once it is predicted to gain under 4 meV more in the first or 8 meV in the second, and that gain is counted. One that runs out of steps may have up to 50 meV left. The size correction (after Kumagai and Oba) uses a static permittivity of 10.6 to 18.4 by axis.", "The remaining notes are on the crystal's structure and ground state.", "The gap in r²SCAN is typically 20 to 30% too narrow, by our tests."], "caution": "Some of these results are doubtful; see the notes after them.", "values": {"host_band_gap_eV": 6.74, "stable_charges": [0, -1, -2], "further_charges_may_be_stable": true, "transition_levels": [{"charges": "0/-1", "above_valence_band_eV": null, "below_conduction_band_eV": null}, {"charges": "-1/-2", "above_valence_band_eV": 2.17, "below_conduction_band_eV": 4.57, "kind": "hole localised at the defect"}], "formation_energy_with_fermi_level_at_valence_band_top_eV": {"0": null, "-1": 3.27, "-2": 5.44}, "formation_energy_with_fermi_level_in_mid_gap_eV": -1.3, "growth_for_these_energies": {"favours_the_defect": "most", "chemical_potentials_from_elements_at_0_K_eV": {"Mg": -4.8, "Si": -6.89}, "in_equilibrium_with": ["the phases into which the crystal would decompose, in its place", "solid Mg₁₄Si₅O₂₄", "solid MgSiO₃ from the Materials Project", "solid Mg₃₂Si₁₆O₆₃(O₂)"]}, "opposite_growth": {"chemical_potentials_from_elements_at_0_K_eV": {"Mg": -2.67, "Si": -2.63}, "in_equilibrium_with": ["the phases into which the crystal would decompose, in its place", "solid Mg₁₄Si₅O₂₄", "solid MgSiO₃ from the Materials Project", "solid Mg₃₂Si₁₆O₆₃"], "adds_to_formation_energy_eV": 2.13}, "unpaired_electrons": {"-1": 1, "-2": 0}, "capture_of_a_carrier": {"charge_before": -1, "captures": "electron", "zero_phonon_line_eV": 4.57, "relaxation_energy_eV": 1.38, "mean_phonon_energy_meV": 70, "huang_rhys_factor": 19.8, "classical_barrier_to_nonradiative_capture_eV": 1.84, "emission_peak_if_radiative_eV": 3.19, "emission_width_at_300_K_eV": 0.78}}, "structure": {"cell": {"a": 2.765, "b": 9.376, "c": 9.366}, "sites": [["Mg", "4a", 0, 0.1091, 0], ["Mg", "4a", 0, 0.3613, 0.169], ["Si", "4a", 0, 0.373, 0.8143], ["O", "4a", 0, 0.0061, 0.253], ["O", "4a", 0, 0.2477, 0.361], ["O", "4a", 0, 0.2946, 0.642], ["O", "4a", 0, 0.4548, 0.9776]], "relaxed_in": "r²SCAN", "starting_structure": "a calculated one from the Materials Project"}, "ground_state": {"method": "r²SCAN", "program": "our DFT code", "energy_above_hull_meV_per_atom": 208, "magnetic_order": "none"}, "notes_on_the_results": {"notes": ["Aligned by the mean electrostatic potential, HSE06's valence-band top lies 0.91 eV below r²SCAN's, and its conduction-band bottom 0.12 eV above r²SCAN's, whose gap is 5.71 eV with the supercell's settings. Unless it is said below, a deep level stays put while those edges move, so its depth changes by that edge's shift.", "The level (0/−1) isn't given: a further hole may well be held like the one before it, but this method can't show how deeply. At the level (−1/−2) the hole is localised on a single O (one with 4 Mg neighbours). Its energy is taken from the orbital that it empties, in the distorted cell with that orbital filled, since r²SCAN would spread it out, and moves with the valence-band top from r²SCAN to HSE06. It isn't known whether the defect can turn positive.", "At a charge of −2, it has 6 O at 1.90 to 2.05 Å, where Si had 6 O at 1.71 to 1.88 Å. At a charge of −1 the defect has the localised hole. 77% of its orbital is on one O, with 14% in all on two more O nearby. The first O's 4 bonds to Mg, of 1.91 Å, lengthen by between 0.07 and 0.16 Å.", "At a charge of 0 it or the atoms near it can rearrange, but the best such structure that was found misses being stable by 0.77 eV where it comes nearest: it has 6 O at 1.88 to 2.08 Å, where Si had 6 O at 1.71 to 1.88 Å, and one O atom has moved 0.8 Å off its site, and two O have formed a bond of 1.55 Å.", "These energies put the crystal 180 meV per atom above its competing phases of other formulas, so it is taken as level with them, which narrows the chemical potentials' range or fixes them.", "At a charge of −1 the defect can capture an electron from the conduction-band bottom, which frees 4.57 eV. The atoms then move, by 1.7 amu^½ Å in mass-weighted distance, and give 1.38 eV to phonons, so the emission peaks at 3.19 eV. Of that relaxation, 0.45 eV is the correction for the cell's size, mostly for the ions' polarisation beyond it. The motion and its forces are only those within the cell. By the forces that set off that motion, the phonons' mean energy is 70 meV, and so the Huang–Rhys factor is 20. That makes the band 0.73 eV wide at half its height in the cold, and 0.78 eV at 300 K. The two states' parabolas cross 1.8 eV up, which is the classical barrier to capture without light. Any error in HSE06's gap passes into these energies. Stiff modes rule the phonons' mean energy, so the Huang–Rhys factor is a lower bound. The electron is taken from its band's edge, though by this method it first traps itself in this crystal, by 0.50 eV, which would lower the zero-phonon line by as much. In our tests in GaN, this method's emission peaks were 0.15 to 0.9 eV too low.", "These further numbers aren't settled. By r²SCAN's own states, at 0, −1 and −2, without the trapped one, (0/−1) lies 0.09 eV inside the valence band.", "By this method a hole also traps itself in the perfect crystal, by 0.96 eV, so no more than the rest of its depth binds it to the defect.", "These numbers aren't settled, and are only for information. With the Fermi level at the valence-band top, the formation energy came out at 3.19 eV or less at a charge of 0. A bound isn't a run's energy, but that of the next charge with a weakly bound carrier added.", "O₂ is taken as no richer than at 1000 K and 1 bar, and all else is at 0 K. With the Fermi level less than 4.02 eV below the conduction-band bottom its energy is below zero, so it would form until it had pushed the Fermi level back. No growth is in equilibrium with so unstable a crystal. Its own atoms' chemical potentials are on average 0.18 eV higher than those that are used, and one element's may be many times that, which would shift the formation energies, but not the levels.", "Only the nearest neighbours are listed, so longer bonds may be left out. HSE06 often makes so wide a gap too narrow, by a few tenths of an eV or, in the widest, by over 2 eV, so levels may lie further from one edge or both than is given, and one just inside the true gap may be missed. The edges' error also passes into the formation energies of charged states, and of those with a shallow or localised carrier.", "The remaining notes are on the crystal's structure and ground state.", "The crystal lies 208 meV per atom above another structure of this formula, a measured one (COD 9014297) in space group Pnma."]}, "run_times": {"this_property": ["Our DFT code, r²SCAN single point (14 atoms, 80 k-points): 11 s on 4 vCPUs (AMD EPYC).", "Our DFT code, HSE06 single point with band energies (14 atoms, 40 k-points, bands at 1 k-point): 22 s on 16 vCPUs (AMD EPYC).", "Our DFT code, r²SCAN single point with band energies (14 atoms, 225 k-points, bands at 4 k-points): 17 s on 4 vCPUs (AMD EPYC).", "Our DFT code, r²SCAN DFPT Γ-point phonons, permittivity and Born charges with their ground state (14 atoms, 80 k-points, further k-points of its own for the field's response): 29 s on 16 vCPUs (AMD EPYC).", "pydefect, finite-size charge corrections, 17 runs: 2 to 4 s each on 4 vCPUs (AMD EPYC), summing to 41 s.", "Its runs, timed or not, include those on the perfect crystal, and any on an element, but not those behind its hull of competing phases."]}}